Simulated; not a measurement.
{"formula": "Ca4GdO(BO3)3", "space_group": "Cm", "property": "vacancy", "of": {"defect": "Ca vacancy", "site": ["Ca", "4b", 0.1227, 0.3175, 0.3293], "charge": 0}, "method": {"name": "r²SCAN supercell, relaxed in a fixed cell", "program": "dft", "known_error": "In 25 pure metals the vacancy's energy was 0.3 eV from the measured one on average and up to 1.1 eV off, and five vacancies other than O's in compounds with a gap were 0.2 to 1.1 eV too low; no alloy or metallic compound was checked, and of magnetic compounds only two oxides, whose O vacancies were 0.3 and 0.9 eV too high."}, "notes": ["It is in an antiferromagnetic supercell of 108 atoms that repeats every 9.9 Å.", "In the compound the chemical potential of Ca is at most its element's, and wherever it is lower, the vacancy costs less by as much.", "Only the neutral defect was calculated, though in a crystal with a gap a charged one may cost less.", "An element's sites are numbered in the order in which the structure lists them.", "The remaining notes are on the crystal's structure and ground state.", "The gap in r²SCAN is typically 20 to 30% too narrow, by our tests.", "r²SCAN can choose the wrong magnetic order, or give one to a crystal that really has none."], "caution": "Some of these results are doubtful; see the notes after them.", "structure": {"cell": {"a": 8.077, "b": 15.998, "c": 3.552, "beta": 101.28}, "sites": [["Ca", "4b", 0, 0.1127, 0], ["Ca", "4b", 0.1227, 0.3175, 0.3293], ["Gd", "2a", 0.3592, 0, 0.6728], ["B", "2a", 0.7341, 0, 0.3733], ["B", "4b", 0.3093, 0.1944, 0.7549], ["O", "2a", 0.1855, 0, 0.0924], ["O", "2a", 0.5599, 0, 0.2765], ["O", "4b", 0.1521, 0.1718, 0.5572], ["O", "4b", 0.3201, 0.4253, 0.4214], ["O", "4b", 0.3279, 0.269, 0.9502], ["O", "4b", 0.4472, 0.1429, 0.7527]], "relaxed_in": "r²SCAN", "starting_structure": "a measured one from the Crystallography Open Database"}, "values": {"formation_energy_with_its_atom_put_in_its_element_eV": 9.72, "the_same_with_no_atom_moved_eV": 10.7, "element_as": "fcc Ca (space group Fm-3m)", "change_of_net_moment_muB": 0.0}, "ground_state": {"method": "r²SCAN", "program": "dft", "energy_above_hull_meV_per_atom": 0, "magnetic_order": "antiferromagnetic"}, "notes_on_the_results": {"notes": ["Of the sites that DFT relaxed, the cheapest is Ca2.", "Relaxing moves the nearest atoms: 6 O by 0.09 to 0.44 Å outwards; 1 B by 0.08 Å outwards. The only distance that shortens by 0.4 Å or more, to under 3.6 Å, is Ca–O, from 3.81 to 3.33 Å.", "The crystal's gap in r²SCAN is 4.95 eV, and the vacancy leaves 2.0 empty states about 0.1 eV above the valence band.", "Many real oxides, nitrides and halides trap a hole on one or two anions beside a cation's vacancy, and a functional without exact exchange tends to spread it. So such a vacancy's empty levels may lie much deeper in the gap, and nothing here shows that it is a shallow acceptor.", "A learned potential (PET-OMat) gave DFT its first guesses, and found no other low minimum by pushing the atoms around this vacancy. From the undistorted crystal, DFT reached the same energy. 12 further starting structures for DFT, on three of the sites, had a new bond between two of the vacancy's anions. Those gave no clearly lower form. Also relaxed: another Ca2, 0.05 eV higher (its largest move is O's 0.38 Å); Ca1 from its first guess, 0.59 eV higher (its largest move is O's 0.47 Å and its shortest new contact is Gd–O at 2.57 Å); another Ca1, 0.59 eV higher (its largest move is O's 0.48 Å and its shortest new contact is Gd–O at 2.61 Å); Ca1 from a starting structure with bonded anions, 2.01 eV higher."]}, "run_times": {"this_property": ["The learned potential PET-OMat, relaxations of a supercell with a vacancy (107 atoms, 4 defect positions): 12 min on 16 vCPUs (AMD EPYC).", "r²SCAN relaxation in a fixed cell, 24 runs (6 k-points, spin-polarised): from 96 s (108 atoms, 6 steps) to 7.5 min (107 atoms, 18 steps) on 16 vCPUs (AMD EPYC), summing to 75 min.", "r²SCAN single point, 27 runs (spin-polarised): from 15 s (36 atoms, 18 k-points) to 3.7 min (107 atoms, 18 k-points) on 16 vCPUs, summing to 40 min.", "Together these used 34 vCPU-hours.", "Its runs, timed or not, include those on the perfect crystal, but not any shared ones behind its element's energy."]}}